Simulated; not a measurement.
{"formula": "Sr2Au2BiSb", "space_group": "P-6m2", "property": "Mössbauer parameters", "of": {"nucleus": "197Au"}, "method": {"name": "r²SCAN+rVV10", "program": "dft", "known_error": "Those of linear gold(I) were 11 to 38% too small, and those of square-planar gold(III) up to 1.9 mm/s off, most of all where the measured one is near zero."}, "notes": ["Spin–orbit coupling is left out, which can move the gradients at and beside Au, Bi and Sb. In our tests it moved some heavy elements' by next to nothing, and Bi's in Bi₂Se₃ by over half.", "The line was fitted to shifts from −1.47 to +2.45 mm/s, so one outside that range may be further off."], "caution": "The crystal's structure or ground state is in some doubt; see the notes after the results.", "structure": {"cell": {"a": 4.769, "c": 8.685}, "sites": [["Sr", "2g", 0, 0, 0.2457], ["Au", "1c", "1/3", "2/3", 0], ["Au", "1f", "2/3", "1/3", 0.5], ["Bi", "1d", "1/3", "2/3", 0.5], ["Sb", "1e", "2/3", "1/3", 0]], "relaxed_in": "r²SCAN+rVV10", "starting_structure": "a calculated one from the Open Quantum Materials Database"}, "values": {"sites": {"Au1": {"isomer_shift_mm_per_s": null, "quadrupole_splitting_mm_per_s": 3.68, "Vzz_1e21_V_per_m2": 34.7, "asymmetry": 0, "Vzz_axis": "along c"}, "Au2": {"isomer_shift_mm_per_s": null, "quadrupole_splitting_mm_per_s": 3.51, "Vzz_1e21_V_per_m2": 33.1, "asymmetry": 0, "Vzz_axis": "along c"}}}, "ground_state": {"method": "r²SCAN+rVV10", "program": "dft", "energy_above_hull_meV_per_atom": 6, "magnetic_order": "none"}, "notes_on_the_results": {"notes": ["The parameters are for atoms at rest. Velocities are for the γ ray of 77.3 keV. The splitting has the sign of eQVzz, for the ground level's tabulated quadrupole moment Q of +547 mb (Stone, IAEA, INDC(NDS)-0833, 2021). A site's number counts its element's sites in the structure's order.", "At Au1 the isomer shift comes out as +2.80 mm/s.", "At Au2 the isomer shift comes out as +3.32 mm/s.", "By Löwdin's projections in the DFT code, Au1's d orbitals hold 9.70 electrons, and dxy + dx²−y² − (dxz + dyz)/2 − dz² is −0.06, with z along the axis of Vzz; Au2's d orbitals hold 9.71 electrons, and dxy + dx²−y² − (dxz + dyz)/2 − dz² is −0.06, with z along the axis of Vzz. These counts move charge from anions to cations, so they compare only between sites with like neighbours, and to about 0.03 electron. A positive imbalance makes Vzz more positive, but uneven p orbitals, which aren't counted, often outweigh it.", "The isomer shift is against a source in Pt, from the density at the nucleus by a straight line that is fitted to the measured shifts of 12 sites. It misses those by nearly a fifth of their range, so the shift isn't given as a value.", "The remaining notes are on the crystal's structure and ground state.", "The ground state's bands, in r²SCAN+rVV10, touch or overlap only slightly, and that functional can close a real gap."]}, "run_times": {"this_property": ["r²SCAN+rVV10 single point with electric field gradients (6 atoms, 2,890 k-points): 1.7 min on 4 vCPUs (Intel Xeon).", "r²SCAN+rVV10 single point with electric field gradients on a coarser k-mesh as a check (6 atoms, 1,352 k-points): 17 s on 4 vCPUs (Intel Xeon).", "r²SCAN+rVV10 single point (6 atoms, 320 k-points): 15 s on 4 vCPUs (AMD EPYC).", "Together these used 9.0 vCPU-minutes."]}}